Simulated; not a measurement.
{"formula": "C4H8N2O5", "space_group": "Pnma", "property": "refractive index and optical absorption", "method": {"name": "r²SCAN+rVV10 by independent particles, moved to HSE06's gap, without excitons, local fields, phonons or spin–orbit coupling", "program": "dft", "known_error": "In our tests on three crystals of molecules or rare-gas atoms the refractive index was 6 to 9% too high, partly because their relaxed cells are denser than the measured ones."}, "notes": ["Local fields, which are strong in a molecule or a molecular ion, would lower the index most along its bonds, and can halve the birefringence, though they hardly changed a carbonate's.", "The onsets rest on HSE06's gap, which is too narrow in such crystals, and leave out excitons, which lower a real edge and so take back much of that error, or reverse it. In our two tests, that gap lay 0.3 and 0.4 eV above the measured edge of absorption.", "The remaining notes are on the crystal's structure and ground state.", "In a crystal of molecules, the gap in r²SCAN+rVV10 was typically 35 to 45% narrower than by G₀W₀ in our tests."], "values": {"refractive_index_at_long_wavelengths": 1.63, "electronic_permittivity": 2.64, "refractive_index_at_589_nm": 1.65, "refractive_index_at_589_nm_by_polarisation": {"along a": 1.74, "along b": 1.45, "along c": 1.73}, "birefringence_at_long_wavelengths": 0.276, "birefringence_at_589_nm": 0.295, "abbe_number": 44, "onset_of_direct_absorption_at_1_per_μm_eV": 5.76, "onset_above_band_gap_eV": 0.15, "onset_of_direct_absorption_at_10_per_μm_eV": 6.0, "direct_absorption_at_589_nm_per_μm": 0, "efficiency_of_an_ideal_solar_cell_0.5_μm_thick_by_direct_absorption_percent": 0.0}, "structure": {"cell": {"a": 12.602, "b": 5.778, "c": 8.763}, "sites": [["C", "4c", 0.015, 0.25, 0.1293], ["C", "4c", 0.0765, 0.25, 0.3917], ["C", "4c", 0.1894, 0.25, 0.3385], ["C", "4c", 0.2057, 0.25, 0.1692], ["H", "4c", 0.1304, 0.25, 0.9616], ["H", "4c", 0.1409, 0.25, 0.6846], ["H", "4c", 0.2514, 0.25, 0.771], ["H", "4c", 0.4233, 0.25, 0.6601], ["H", "4c", 0.441, 0.25, 0.8392], ["H", "4c", 0.42, 0.25, 0.1806], ["H", "8d", 0.2298, 0.0989, 0.3863], ["O", "4c", 0.0539, 0.25, 0.5282], ["O", "4c", 0.1743, 0.25, 0.785], ["O", "4c", 0.2934, 0.25, 0.1087], ["O", "4c", 0.3877, 0.25, 0.759], ["O", "4c", 0.4398, 0.25, 0.459], ["N", "4c", 0.1176, 0.25, 0.0794], ["N", "4c", 0.4987, 0.25, 0.2154]], "relaxed_in": "r²SCAN+rVV10", "starting_structure": "a measured one from the Crystallography Open Database"}, "ground_state": {"method": "r²SCAN+rVV10", "program": "dft", "energy_above_hull_meV_per_atom": 88, "magnetic_order": "none"}, "notes_on_the_results": {"notes": ["Every transition is moved up by 1.31 eV, which makes the least direct gap 5.64 eV, as in HSE06. The band gap in HSE06 is 5.61 eV, and without phonons nothing is absorbed between the two.", "The transition across r²SCAN+rVV10's least direct gap, at Γ, is forbidden or nearly so: its Kane energy 2|p|²/m is under 0.01 eV. The first transition at that point whose mean Kane energy is 1 eV or more lies 0.27 eV higher.", "Some polarisation reaches 1 per μm at 5.73 eV, and at 5.87 eV all of them do, a spread of 0.14 eV. By axis, it is first reached at 5.87 eV along a, 5.78 eV along b and 5.73 eV along c.", "Up to 13 eV, the mean ε₂, smoothed by 0.1 eV, has peaks of 3.5 at 6.6 eV, 2.1 at 7.5 eV and 2.3 at 9.5 eV.", "The remaining notes are on the crystal's structure and ground state.", "Its volume ends 9% smaller and its cell's b ends 7% shorter than in the measured structure from which it began. The calculation leaves out thermal and zero-point expansion."]}, "run_times": {"this_property": ["HSE06 single point with band energies (76 atoms, 18 k-points, bands at 8 k-points): 52 s on 32 vCPUs (Intel Xeon).", "r²SCAN+rVV10 single point with independent-particle optics (76 atoms, 36 k-points, 18-point k-mesh for the optics, 295 bands, k·p interpolation between the k-points): 31 s on 16 vCPUs (AMD EPYC).", "r²SCAN+rVV10 single point with independent-particle optics (76 atoms, 36 k-points, 1 k-point for the optics, 109 empty bands): 32 s on 16 vCPUs (Intel Xeon).", "Together these used 45 vCPU-minutes."]}}